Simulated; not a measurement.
{"formula": "Fr2NaBi", "space_group": "P6_3/mmc", "property": "effective masses", "method": {"name": "r²SCAN+rVV10 without spin–orbit coupling or phonons, as the bare bands' conductivity masses, averaged over each edge's carriers at 300 K", "program": "The DFT code and BoltzTraP2 26.3.1"}, "notes": ["A carrier's mass is the harmonic mean over directions.", "The distance to the next band is the least at one k-point, among the states within 0.1 eV of the edge.", "Spin–orbit coupling splits a degenerate valence top, and can make the holes' density-of-states mass lighter.", "The remaining notes are on the crystal's structure and ground state.", "Nearly all the compounds of Fr from which the hull is built are copies of like elements' compounds, so a missing competing phase is likelier than usual.", "Without spin–orbit coupling, the gap in r²SCAN+rVV10 of a compound of Pb, Bi or Po can be far wider than the real one, as it is in PbTe and Bi₂Te₃.", "With spin–orbit coupling a gap in r²SCAN+rVV10 is usually too narrow, so it needn't be nearer the real one than the gap without."], "caution": "Some of these results are doubtful; see the notes after them.", "structure": {"cell": {"a": 5.879, "c": 13.107}, "sites": [["Fr", "4f", "1/3", "2/3", 0.588], ["Na", "2b", 0, 0, 0.25], ["Bi", "2c", "1/3", "2/3", 0.25]], "relaxed_in": "r²SCAN+rVV10", "starting_structure": "a guess, made by putting other elements into another crystal's structure, with its cell estimated from like compounds, by learned potentials and a fit to DFT's volumes"}, "values": {"electron_mass_mₑ": 0.1, "electron_masses_by_direction_mₑ": {"in the ab plane": 0.09, "along c": 0.13}, "electron_density_of_states_mass_mₑ": 0.092, "effective_density_of_conduction_states_at_300_K_per_cm3": 7e+17, "conduction_bottom_at": "Γ", "distance_to_the_next_conduction_band_eV": 1.58, "hole_mass_mₑ": 3.1, "hole_masses_by_direction_mₑ": {"in the ab plane": 2.6, "along c": 5.4}, "hole_density_of_states_mass_mₑ": 7.5, "effective_density_of_valence_states_at_300_K_per_cm3": 5.2e+20, "valence_top_at": "H", "distance_to_the_next_valence_band_eV": 0.0}, "ground_state": {"method": "r²SCAN+rVV10", "program": "dft", "energy_above_hull_meV_per_atom": 1, "magnetic_order": "none"}, "notes_on_the_results": {"notes": ["Spin–orbit coupling, which is left out, takes much of HSE06's gap, so the real masses may be far from these, and even several times lighter.", "Two bands meet at the valence top, to within 5 meV.", "With spin–orbit coupling HSE06 leaves little or no gap, so the real crystal may be a semimetal without these band edges.", "The remaining notes are on the crystal's structure and ground state.", "Spin–orbit coupling takes the ground state's density of states at the Fermi level from 0.00 to 0.08 per eV per atom."], "on_the_method": {"known_error": "We have no test on bands as narrow as its holes', whose masses depend strongly on the functional, and whose real carriers often hop as small polarons."}}, "run_times": {"this_property": ["r²SCAN+rVV10 single point with band energies, 3 runs (8 atoms, 81 k-points): from 29 s (bands at 1 k-point) to 38 s (bands at 24 k-points) on 4 vCPUs (Intel Xeon), summing to 1.7 min.", "r²SCAN+rVV10 single point with band energies, 4 runs (8 atoms, 81 k-points): from 9 s (bands at 124 k-points) to 74 s (bands at 320 k-points) on 16 vCPUs, summing to 2.4 min.", "BoltzTraP2, band interpolation and Boltzmann transport (8 atoms, 6 bands, 200 irreducible k-points): 12 s on 4 vCPUs (AMD EPYC).", "Together these used 46 vCPU-minutes."]}}